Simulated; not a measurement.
{"formula": "La2MnAgAs2O2", "space_group": "P-4m2", "property": "surface energy and work function", "of": {"face": "(1 0 2)", "terminations": ["AgO, with As at 0.47 Å beneath it as cut", "MnO, with As at 0.47 Å beneath it as cut"]}, "method": {"name": "r²SCAN on a slab", "program": "dft", "known_error": "In our r²SCAN tests on four faces of Fe and Ni, work functions were 0.25 to 1.0 eV too low, and Fe's mean surface energy matched measurement; other magnets' are untested."}, "notes": ["The slab was started in the crystal's magnetic order, and no other was tried at the face.", "The surface stress is rough: in our test on one face of a metal, it went from 0.8 to 1.9 N/m with the mesh and the thickness.", "The moments are sizes, for each element's outermost atoms, however deep those lie. Each is within a sphere whose radius is about 0.4 of its atom's shortest bond, so a change in that bond at the face changes the value by that alone.", "The slab's two sides differ, so its energy and stress are their means, and any pair of numbers is in the order of the terminations.", "The slab is bare and stoichiometric. A learned potential (PET-OMat) chose its cut and starting positions, from which r²SCAN relaxed it, with its middle held. A reconstruction may have been missed, and no other thickness was tried.", "The remaining notes are on the crystal's structure and ground state.", "r²SCAN can give a metal moments that are too large, or that the real one lacks, and can choose the wrong order."], "structure": {"cell": {"a": 4.142, "c": 9.135}, "sites": [["La", "2g", 0, 0.5, 0.3696], ["Mn", "1a", 0, 0, 0], ["Ag", "1b", 0.5, 0.5, 0], ["As", "2g", 0, 0.5, 0.8268], ["O", "1c", 0.5, 0.5, 0.5], ["O", "1d", 0, 0, 0.5]], "relaxed_in": "r²SCAN", "starting_structure": "a calculated one from the Open Quantum Materials Database", "slab": {"atoms": 32, "thickness_A": 12.3, "surface_cell": {"a": 4.14, "b": 12.33, "gamma": 90.0}}}, "values": {"mean_surface_energy_J_per_m2": 0.73, "work_function_eV": [3.78, 3.69], "mean_tensile_surface_stress_averaged_over_directions_N_per_m": 0.9, "outer_atoms_move_out_from_slab_middle_A": [{"Ag": -0.21, "O": -0.13}, {"Mn": -0.17, "O": -0.1}], "moment_within_spheres_of_topmost_atoms_μB": [{"Mn": 3.88}, {"Mn": 4.11}], "their_moment_within_spheres_in_the_crystal_μB": [{"Mn": 4.02}, {"Mn": 4.02}]}, "ground_state": {"method": "r²SCAN", "program": "dft", "energy_above_hull_meV_per_atom": 36, "magnetic_order": "ferromagnetic"}, "notes_on_the_results": {"notes": ["The cut breaks 7.8 La–As (3.43 Å), 3.9 La–O (2.39 Å), 3.9 Mn–Ag (2.93 Å), 2.0 Ag–As (2.61 Å) and 2.0 Mn–As (2.61 Å) bonds per nm², for the two new faces together."]}, "run_times": {"this_property": ["The learned potential PET-OMat, first guess at the structure, which DFT may not use (8 atoms): 9 s on 4 vCPUs (AMD EPYC).", "The learned potential PET-OMat, screening and relaxations of candidate slabs, 3 runs (at most 96 atoms): from 30 s (1 face) to 2.8 min (12 faces) on 16 vCPUs (AMD EPYC), summing to 4.6 min.", "r²SCAN relaxation in a fixed cell, 3 runs (spin-polarised, cell with vacuum): from 72 s (16 atoms, 81 k-points, 5 steps) to 98 s (24 atoms, 36 k-points, 7 steps) on 16 vCPUs (AMD EPYC), summing to 4.4 min.", "r²SCAN single point, 6 runs (spin-polarised): from 21 s (8 atoms, 1,568 k-points) to 3.0 min (16 atoms, 196 k-points, cell with vacuum) on 16 vCPUs (AMD EPYC), summing to 8.8 min.", "Together these used 4.7 vCPU-hours.", "These runs were for 3 cuts of its faces together."]}}